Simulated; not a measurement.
{"formula": "PtS2", "space_group": "R-3m", "property": "point defect", "of": {"defect": "N on S's site"}, "method": {"name": "r²SCAN+rVV10 supercell at one k-point, searched from several starting structures in PBEsol, corrected for its size, and set against HSE06's band edges", "program": "VASP 6.6.1, with our DFT code for the band edges and the permittivity, and pydefect 0.10.1 for the correction", "known_error": "Twenty-four acceptors' levels were 0.26 eV from measured ones on average, and mostly too deep; formation energies were 0.5 eV off for Schottky and Frenkel pairs, nearly all in halides, and a like calculation of neutral oxygen vacancies was 0.8 eV off."}, "notes": ["Charges from +1 to −1 were calculated, in a supercell of 48 atoms whose images lie 9.8 Å apart. There, at one mean-value k-point, away from Γ, VASP relaxed nine defect structures with PBEsol, and then, with r²SCAN+rVV10, the best at each charge that the defect held. A relaxation stops, often at its first step in the second functional, once it is predicted to gain under 4 meV more in the first or 8 meV in the second, and that gain is counted. One that runs out of steps may have up to 50 meV left. The size correction (after Kumagai and Oba) uses a static permittivity of 6.2 to 15.1 by axis.", "N₂ is taken as no richer than at 1000 K and 1 bar, and all else is at 0 K.", "Only the nearest neighbours are listed, so longer bonds may be left out.", "The remaining notes are on the crystal's structure and ground state.", "The gap in r²SCAN+rVV10 is typically 20 to 30% too narrow, by our tests."], "values": {"host_band_gap_eV": 1.76, "stable_charges": [0, -1], "transition_levels": [{"charges": "0/-1", "above_valence_band_eV": 1.38, "below_conduction_band_eV": 0.38}], "formation_energy_with_fermi_level_at_valence_band_top_eV": {"+1": 3.74, "0": 3.72, "-1": 5.1}, "formation_energy_with_fermi_level_in_mid_gap_eV": 3.72, "growth_for_these_energies": {"favours_the_defect": "most", "chemical_potentials_from_elements_at_0_K_eV": {"N": -1.03, "S": -0.27}, "in_equilibrium_with": ["N₂ gas at 1000 K and 1 bar", "solid PtS from the Materials Project"]}, "unpaired_electrons": {"0": 1, "-1": 0}, "capture_of_a_carrier": {"charge_before": -1, "captures": "hole", "zero_phonon_line_eV": 1.38, "relaxation_energy_eV": 0.25, "mean_phonon_energy_meV": 50, "huang_rhys_factor": 5.0, "classical_barrier_to_nonradiative_capture_eV": 1.28, "emission_peak_if_radiative_eV": 1.13, "emission_width_at_300_K_eV": 0.3}}, "structure": {"cell": {"a": 3.529, "c": 16.569}, "sites": [["Pt", "3a", 0, 0, 0], ["S", "6c", 0, 0, 0.2583]], "relaxed_in": "r²SCAN+rVV10", "starting_structure": "a calculated one from the Open Quantum Materials Database"}, "ground_state": {"method": "r²SCAN+rVV10", "program": "our DFT code", "energy_above_hull_meV_per_atom": 9, "magnetic_order": "none"}, "notes_on_the_results": {"notes": ["Aligned by the mean electrostatic potential, HSE06's valence-band top lies 0.34 eV below r²SCAN+rVV10's, and its conduction-band bottom 0.28 eV above r²SCAN+rVV10's, whose gap is 1.14 eV with the supercell's settings. These values leave out spin–orbit coupling, which widens the ground state's gap by 0.02 eV. Unless it is said below, a deep level stays put while those edges move, so its depth changes by that edge's shift.", "No positive state was found to be stable in the gap (though the crossing (+1/0) lies only 0.02 eV inside the valence band).", "At a charge of −1, it has 3 Pt at 2.14 Å, where S had 3 Pt at 2.39 Å, and lies 0.4 Å off the site. At a charge of 0, with one unpaired electron and 74% of the atoms' spin on one N, it has 3 Pt at 2.09 Å, where S had 3 Pt at 2.39 Å, and lies 0.6 Å off the site.", "At a charge of −1 the defect can capture a hole from the valence-band top, which frees 1.38 eV. The atoms then move, by 1.1 amu^½ Å in mass-weighted distance, and give 0.25 eV to phonons, so the emission peaks at 1.13 eV. By the forces that set off that motion, the phonons' mean energy is 50 meV, and so the Huang–Rhys factor is 5.0. That makes the band 0.26 eV wide at half its height in the cold, and 0.30 eV at 300 K. The two states' parabolas cross 1.3 eV up, which is the classical barrier to capture without light. Any error in HSE06's gap passes into these energies. Stiff modes rule the phonons' mean energy, so the Huang–Rhys factor is a lower bound. In our tests in GaN, this method's emission peaks were 0.15 to 0.9 eV too low.", "The remaining notes are on the crystal's structure and ground state.", "The crystal lies 9 meV per atom above another structure of this formula, a measured one (COD 1541044) in space group P-3m1."]}, "run_times": {"this_property": ["Our DFT code, r²SCAN single point, 2 runs (3 atoms): 4 s (196 k-points) and 9 s (784 k-points) on 4 vCPUs.", "Our DFT code, r²SCAN single point with band energies, 2 runs (3 atoms, 196 k-points): 4 s (bands at 31 k-points) and 5 s (bands at 100 k-points) on 4 vCPUs (Intel Xeon).", "Our DFT code, HSE06 single point with band energies, 2 runs (3 atoms, 256 k-points): 11 s (bands at 1 k-point) and 16 s (bands at 4 k-points) on 16 vCPUs.", "Our DFT code, r²SCAN single point with band energies (3 atoms, 320 k-points, bands at 4 k-points): 4 s on 4 vCPUs (AMD EPYC).", "Our DFT code, r²SCAN DFPT Γ-point phonons, permittivity and Born charges with their ground state (3 atoms, 392 k-points, further k-points of its own for the field's response): 26 s on 4 vCPUs (Intel Xeon).", "pydefect, finite-size charge corrections, 14 runs: 2 to 3 s each on 4 vCPUs (AMD EPYC), summing to 29 s.", "Its runs, timed or not, include those on the perfect crystal, and any on an element, but not those behind its hull of competing phases."]}}